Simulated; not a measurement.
{"series": "recombinative desorption, as a guest atom changes (reaction: H* + H* → H₂(g); crystal: Si; face: (001)-2×1; cover of the other sites: H; at neighbouring atoms of two dimers in one row (Si–H and Si–H))", "what_changes": "a guest atom", "about": "These values are gathered from the members' own records, and the series may have further members that aren't given here. A pair of members is compared in the methods that have both. The methods disagree on it if two put it in opposite orders, each by more than any stated margin, and it's otherwise too close to tell if one is within that margin. Signs are counted likewise. A percentage is null where the mean size is within the margin. Agreement between methods doesn't show that they're right.", "quantities": [{"quantity": "the barrier from the lowest earlier minimum on the surface to the saddle, in eV", "methods_and_checks": [{"for": ["none", "with one As atom as the first atom's partner in its dimer", "with one As atom in the nearest like top site that isn't bonded to the site", "with one As atom just under the site", "with one C atom as the first atom's partner in its dimer", "with one C atom in the nearest like top site that isn't bonded to the site", "with one Ga atom as the first atom's partner in its dimer", "with one Ga atom in the nearest like top site that isn't bonded to the site", "with one Ga atom just under the site", "with one Ge atom in the nearest like top site that isn't bonded to the site", "with one Ge atom just under the site", "with one P atom as the first atom's partner in its dimer", "with one P atom in the nearest like top site that isn't bonded to the site", "with one P atom just under the site", "with one Sb atom as the first atom's partner in its dimer", "with one Sb atom in the nearest like top site that isn't bonded to the site", "with one Sb atom just under the site", "with one Sn atom as the first atom's partner in its dimer", "with one Sn atom in the nearest like top site that isn't bonded to the site", "with one Sn atom just under the site"], "about": "Plane-wave PAW DFT on slabs in the DFT code, with no zero-point terms. A learned potential proposed the structures, r²SCAN+rVV10 converged them, and any other method is a single point on those. This sort of step missed our check against measurements. Against 6 measured barriers to the desorption of H₂ from Si, Ge and diamond, and of HCl and HBr from Ge, with zero-point terms added and the lowest of our mechanisms for each, r²SCAN+rVV10 was off by 0.33 eV on average (15% of their mean size), and too high in 4. On the same structures the error was 0.34 eV (15%) in HSE06-D3(BJ), 0.43 eV (19%) in rev-vdW-DF2, 0.49 eV (21%) in RPBE. Of 8 differences over 0.3 eV between those cases, r²SCAN+rVV10 had the right sign in 8, and was off by 0.63 eV (39%) on average. Most of the references rest on desorption peaks with an assumed prefactor, and are uncertain by about 15%. The largest misses, on diamond, are each for one mechanism. RPBE has no dispersion term, so can put a state that dispersion binds, as it does a large adsorbed molecule, far too high. The methods' agreement is therefore also counted without it."}, {"for": ["with one C atom just under the site"], "about": "Plane-wave PAW DFT on slabs in the DFT code, with no zero-point terms. A learned potential proposed the structures, r²SCAN+rVV10 converged them, and any other method is a single point on those. This sort of step missed our check against measurements. Against 6 measured barriers to the desorption of H₂ from Si, Ge and diamond, and of HCl and HBr from Ge, with zero-point terms added and the lowest of our mechanisms for each, r²SCAN+rVV10 was off by 0.33 eV on average (15% of their mean size), and too high in 4. On the same structures the error was 0.34 eV (15%) in HSE06-D3(BJ), 0.43 eV (19%) in rev-vdW-DF2, 0.49 eV (21%) in RPBE. Of 8 differences over 0.3 eV between those cases, r²SCAN+rVV10 had the right sign in 8, and was off by 0.63 eV (39%) on average. Most of the references rest on desorption peaks with an assumed prefactor, and are uncertain by about 15%. The largest misses, on diamond, are each for one mechanism. RPBE has no dispersion term, so can put a state that dispersion binds, as it does a large adsorbed molecule, far too high. The methods' agreement is therefore also counted without it. A value “on a cluster” is a hybrid's on the slab, corrected to the named method on a cluster that is cut from it, and so isn't independent of that hybrid's."}], "members": [{"member": "none", "r²SCAN+rVV10": 2.33, "HSE06-D3(BJ)": 2.31, "rev-vdW-DF2": 2.08, "RPBE": 2.13, "ωB97M-V": 2.84}, {"member": "with one As atom as the first atom's partner in its dimer", "r²SCAN+rVV10": 2.35, "HSE06-D3(BJ)": 2.32, "rev-vdW-DF2": 2.09, "RPBE": 2.14}, {"member": "with one As atom in the nearest like top site that isn't bonded to the site", "r²SCAN+rVV10": 2.34, "HSE06-D3(BJ)": 2.32, "rev-vdW-DF2": 2.09, "RPBE": 2.13, "ωB97M-V": 2.85}, {"member": "with one As atom just under the site", "note": "The program warned of one of its states in HSE06-D3(BJ).", "r²SCAN+rVV10": 1.64, "HSE06-D3(BJ)": 1.63, "rev-vdW-DF2": 1.5, "RPBE": 1.49}, {"member": "with one C atom as the first atom's partner in its dimer", "r²SCAN+rVV10": 2.4, "HSE06-D3(BJ)": 2.4, "rev-vdW-DF2": 2.14, "RPBE": 2.18}, {"member": "with one C atom in the nearest like top site that isn't bonded to the site", "r²SCAN+rVV10": 2.34, "HSE06-D3(BJ)": 2.33, "rev-vdW-DF2": 2.09, "RPBE": 2.14, "ωB97M-V": 2.89}, {"member": "with one C atom just under the site", "r²SCAN+rVV10": 2.71, "CCSD(T) on a cluster": 3.1, "HSE06-D3(BJ)": 2.73, "rev-vdW-DF2": 2.47, "RPBE": 2.51, "ωB97M-V": 3.29}, {"member": "with one Ga atom as the first atom's partner in its dimer", "r²SCAN+rVV10": 2.29, "HSE06-D3(BJ)": 2.27, "rev-vdW-DF2": 2.03, "RPBE": 2.06}, {"member": "with one Ga atom in the nearest like top site that isn't bonded to the site", "r²SCAN+rVV10": 2.31, "HSE06-D3(BJ)": 2.29, "rev-vdW-DF2": 2.06, "RPBE": 2.1}, {"member": "with one Ga atom just under the site", "note": "The program warned of one of its states in HSE06-D3(BJ).", "r²SCAN+rVV10": 2.01, "HSE06-D3(BJ)": 1.88, "rev-vdW-DF2": 1.85, "RPBE": 1.91}, {"member": "with one Ge atom in the nearest like top site that isn't bonded to the site", "r²SCAN+rVV10": 2.33, "HSE06-D3(BJ)": 2.31, "rev-vdW-DF2": 2.08, "RPBE": 2.12, "ωB97M-V": 2.84}, {"member": "with one Ge atom just under the site", "r²SCAN+rVV10": 2.33, "HSE06-D3(BJ)": 2.3, "rev-vdW-DF2": 2.08, "RPBE": 2.12, "ωB97M-V": 2.82}, {"member": "with one P atom as the first atom's partner in its dimer", "r²SCAN+rVV10": 2.34, "HSE06-D3(BJ)": 2.32, "rev-vdW-DF2": 2.09, "RPBE": 2.13}, {"member": "with one P atom in the nearest like top site that isn't bonded to the site", "r²SCAN+rVV10": 2.34, "HSE06-D3(BJ)": 2.32, "rev-vdW-DF2": 2.09, "RPBE": 2.14, "ωB97M-V": 2.85}, {"member": "with one P atom just under the site", "note": "The program warned of one of its states in HSE06-D3(BJ).", "r²SCAN+rVV10": 1.71, "HSE06-D3(BJ)": 1.79, "rev-vdW-DF2": 1.55, "RPBE": 1.5}, {"member": "with one Sb atom as the first atom's partner in its dimer", "r²SCAN+rVV10": 2.35, "HSE06-D3(BJ)": 2.32, "rev-vdW-DF2": 2.1, "RPBE": 2.14, "ωB97M-V": 2.86}, {"member": "with one Sb atom in the nearest like top site that isn't bonded to the site", "r²SCAN+rVV10": 2.34, "HSE06-D3(BJ)": 2.31, "rev-vdW-DF2": 2.09, "RPBE": 2.13, "ωB97M-V": 2.84}, {"member": "with one Sb atom just under the site", "note": "Its own record lists a doubt.", "r²SCAN+rVV10": 1.55, "HSE06-D3(BJ)": 1.49, "rev-vdW-DF2": 1.42, "RPBE": 1.42}, {"member": "with one Sn atom as the first atom's partner in its dimer", "r²SCAN+rVV10": 2.35, "HSE06-D3(BJ)": 2.33, "rev-vdW-DF2": 2.09, "RPBE": 2.14}, {"member": "with one Sn atom in the nearest like top site that isn't bonded to the site", "r²SCAN+rVV10": 2.33, "HSE06-D3(BJ)": 2.31, "rev-vdW-DF2": 2.08, "RPBE": 2.12, "ωB97M-V": 2.82}, {"member": "with one Sn atom just under the site", "r²SCAN+rVV10": 2.31, "HSE06-D3(BJ)": 2.28, "rev-vdW-DF2": 2.1, "RPBE": 2.13, "ωB97M-V": 2.74}], "agreement": {"margin": 0.03, "all methods but RPBE and CCSD(T) on a cluster": {"on_each_member's_sign": {"agree": 21, "disagree": 0}, "on_each_pair's_order": {"agree": 116, "disagree": 0, "too_close_to_tell": 94}}, "all methods": {"on_each_member's_sign": {"agree": 21, "disagree": 0}, "on_each_pair's_order": {"agree": 115, "disagree": 0, "too_close_to_tell": 95}}, "HSE06-D3(BJ) against r²SCAN+rVV10": {"on_each_member's_sign": {"agree": 21, "disagree": 0}, "on_each_pair's_order": {"agree": 120, "disagree": 0, "too_close_to_tell": 90}, "mean_difference": -0.021, "mean_absolute_difference_as_percent_of_the_mean_size": 1.4, "mean_absolute_difference_in_changes_between_members_as_percent_of_their_mean_size": 12.8}, "rev-vdW-DF2 against r²SCAN+rVV10": {"on_each_member's_sign": {"agree": 21, "disagree": 0}, "on_each_pair's_order": {"agree": 118, "disagree": 0, "too_close_to_tell": 92}, "mean_difference": -0.23, "mean_absolute_difference_as_percent_of_the_mean_size": 10.3, "mean_absolute_difference_in_changes_between_members_as_percent_of_their_mean_size": 15.7}, "ωB97M-V against r²SCAN+rVV10": {"on_each_member's_sign": {"agree": 11, "disagree": 0}, "on_each_pair's_order": {"agree": 11, "disagree": 0, "too_close_to_tell": 44}, "mean_difference": 0.508, "mean_absolute_difference_as_percent_of_the_mean_size": 21.5, "mean_absolute_difference_in_changes_between_members_as_percent_of_their_mean_size": 50.0}, "RPBE against r²SCAN+rVV10": {"on_each_member's_sign": {"agree": 21, "disagree": 0}, "on_each_pair's_order": {"agree": 119, "disagree": 0, "too_close_to_tell": 91}, "mean_difference": -0.196, "mean_absolute_difference_as_percent_of_the_mean_size": 8.8, "mean_absolute_difference_in_changes_between_members_as_percent_of_their_mean_size": 11.2}}}, {"quantity": "the largest rise on the whole way from the reactants to the products, any desorption included, in eV", "methods_and_checks": [{"for": ["none", "with one As atom as the first atom's partner in its dimer", "with one As atom in the nearest like top site that isn't bonded to the site", "with one As atom just under the site", "with one C atom as the first atom's partner in its dimer", "with one C atom in the nearest like top site that isn't bonded to the site", "with one Ga atom as the first atom's partner in its dimer", "with one Ga atom in the nearest like top site that isn't bonded to the site", "with one Ga atom just under the site", "with one Ge atom in the nearest like top site that isn't bonded to the site", "with one Ge atom just under the site", "with one P atom as the first atom's partner in its dimer", "with one P atom in the nearest like top site that isn't bonded to the site", "with one P atom just under the site", "with one Sb atom as the first atom's partner in its dimer", "with one Sb atom in the nearest like top site that isn't bonded to the site", "with one Sb atom just under the site", "with one Sn atom as the first atom's partner in its dimer", "with one Sn atom in the nearest like top site that isn't bonded to the site", "with one Sn atom just under the site"], "about": "Plane-wave PAW DFT on slabs in the DFT code, with no zero-point terms. A learned potential proposed the structures, r²SCAN+rVV10 converged them, and any other method is a single point on those. This sort of step missed our check against measurements. Against 6 measured barriers to the desorption of H₂ from Si, Ge and diamond, and of HCl and HBr from Ge, with zero-point terms added and the lowest of our mechanisms for each, r²SCAN+rVV10 was off by 0.33 eV on average (15% of their mean size), and too high in 4. On the same structures the error was 0.34 eV (15%) in HSE06-D3(BJ), 0.43 eV (19%) in rev-vdW-DF2, 0.49 eV (21%) in RPBE. Of 8 differences over 0.3 eV between those cases, r²SCAN+rVV10 had the right sign in 8, and was off by 0.63 eV (39%) on average. Most of the references rest on desorption peaks with an assumed prefactor, and are uncertain by about 15%. The largest misses, on diamond, are each for one mechanism. RPBE has no dispersion term, so can put a state that dispersion binds, as it does a large adsorbed molecule, far too high. The methods' agreement is therefore also counted without it."}, {"for": ["with one C atom just under the site"], "about": "Plane-wave PAW DFT on slabs in the DFT code, with no zero-point terms. A learned potential proposed the structures, r²SCAN+rVV10 converged them, and any other method is a single point on those. This sort of step missed our check against measurements. Against 6 measured barriers to the desorption of H₂ from Si, Ge and diamond, and of HCl and HBr from Ge, with zero-point terms added and the lowest of our mechanisms for each, r²SCAN+rVV10 was off by 0.33 eV on average (15% of their mean size), and too high in 4. On the same structures the error was 0.34 eV (15%) in HSE06-D3(BJ), 0.43 eV (19%) in rev-vdW-DF2, 0.49 eV (21%) in RPBE. Of 8 differences over 0.3 eV between those cases, r²SCAN+rVV10 had the right sign in 8, and was off by 0.63 eV (39%) on average. Most of the references rest on desorption peaks with an assumed prefactor, and are uncertain by about 15%. The largest misses, on diamond, are each for one mechanism. RPBE has no dispersion term, so can put a state that dispersion binds, as it does a large adsorbed molecule, far too high. The methods' agreement is therefore also counted without it. A value “on a cluster” is a hybrid's on the slab, corrected to the named method on a cluster that is cut from it, and so isn't independent of that hybrid's."}], "members": [{"member": "none", "r²SCAN+rVV10": 2.33, "HSE06-D3(BJ)": 2.33, "rev-vdW-DF2": 2.24, "RPBE": 2.13, "ωB97M-V": 2.84}, {"member": "with one As atom as the first atom's partner in its dimer", "r²SCAN+rVV10": 2.35, "HSE06-D3(BJ)": 2.35, "rev-vdW-DF2": 2.25, "RPBE": 2.14}, {"member": "with one As atom in the nearest like top site that isn't bonded to the site", "r²SCAN+rVV10": 2.34, "HSE06-D3(BJ)": 2.33, "rev-vdW-DF2": 2.24, "RPBE": 2.13, "ωB97M-V": 2.85}, {"member": "with one As atom just under the site", "note": "The program warned of one of its states in HSE06-D3(BJ).", "r²SCAN+rVV10": 1.64, "HSE06-D3(BJ)": 1.63, "rev-vdW-DF2": 1.5, "RPBE": 1.49}, {"member": "with one C atom as the first atom's partner in its dimer", "r²SCAN+rVV10": 2.4, "HSE06-D3(BJ)": 2.43, "rev-vdW-DF2": 2.31, "RPBE": 2.18}, {"member": "with one C atom in the nearest like top site that isn't bonded to the site", "r²SCAN+rVV10": 2.34, "HSE06-D3(BJ)": 2.33, "rev-vdW-DF2": 2.22, "RPBE": 2.14, "ωB97M-V": 2.89}, {"member": "with one C atom just under the site", "r²SCAN+rVV10": 2.71, "CCSD(T) on a cluster": 3.1, "HSE06-D3(BJ)": 2.73, "rev-vdW-DF2": 2.47, "RPBE": 2.51, "ωB97M-V": 3.29}, {"member": "with one Ga atom as the first atom's partner in its dimer", "r²SCAN+rVV10": 2.29, "HSE06-D3(BJ)": 2.3, "rev-vdW-DF2": 2.19, "RPBE": 2.06}, {"member": "with one Ga atom in the nearest like top site that isn't bonded to the site", "r²SCAN+rVV10": 2.31, "HSE06-D3(BJ)": 2.32, "rev-vdW-DF2": 2.22, "RPBE": 2.1}, {"member": "with one Ga atom just under the site", "note": "The program warned of one of its states in HSE06-D3(BJ).", "r²SCAN+rVV10": 2.01, "HSE06-D3(BJ)": 1.88, "rev-vdW-DF2": 1.85, "RPBE": 1.91}, {"member": "with one Ge atom in the nearest like top site that isn't bonded to the site", "r²SCAN+rVV10": 2.33, "HSE06-D3(BJ)": 2.33, "rev-vdW-DF2": 2.24, "RPBE": 2.12, "ωB97M-V": 2.84}, {"member": "with one Ge atom just under the site", "r²SCAN+rVV10": 2.33, "HSE06-D3(BJ)": 2.34, "rev-vdW-DF2": 2.25, "RPBE": 2.12, "ωB97M-V": 2.82}, {"member": "with one P atom as the first atom's partner in its dimer", "r²SCAN+rVV10": 2.34, "HSE06-D3(BJ)": 2.35, "rev-vdW-DF2": 2.25, "RPBE": 2.13}, {"member": "with one P atom in the nearest like top site that isn't bonded to the site", "r²SCAN+rVV10": 2.34, "HSE06-D3(BJ)": 2.32, "rev-vdW-DF2": 2.24, "RPBE": 2.14, "ωB97M-V": 2.85}, {"member": "with one P atom just under the site", "note": "The program warned of one of its states in HSE06-D3(BJ).", "r²SCAN+rVV10": 1.71, "HSE06-D3(BJ)": 1.79, "rev-vdW-DF2": 1.55, "RPBE": 1.5}, {"member": "with one Sb atom as the first atom's partner in its dimer", "r²SCAN+rVV10": 2.35, "HSE06-D3(BJ)": 2.34, "rev-vdW-DF2": 2.25, "RPBE": 2.14, "ωB97M-V": 2.86}, {"member": "with one Sb atom in the nearest like top site that isn't bonded to the site", "r²SCAN+rVV10": 2.34, "HSE06-D3(BJ)": 2.33, "rev-vdW-DF2": 2.24, "RPBE": 2.13, "ωB97M-V": 2.84}, {"member": "with one Sb atom just under the site", "note": "Its own record lists a doubt.", "r²SCAN+rVV10": 1.55, "HSE06-D3(BJ)": 1.49, "rev-vdW-DF2": 1.42, "RPBE": 1.42}, {"member": "with one Sn atom as the first atom's partner in its dimer", "r²SCAN+rVV10": 2.35, "HSE06-D3(BJ)": 2.34, "rev-vdW-DF2": 2.24, "RPBE": 2.14}, {"member": "with one Sn atom in the nearest like top site that isn't bonded to the site", "r²SCAN+rVV10": 2.33, "HSE06-D3(BJ)": 2.33, "rev-vdW-DF2": 2.24, "RPBE": 2.12, "ωB97M-V": 2.82}, {"member": "with one Sn atom just under the site", "r²SCAN+rVV10": 2.32, "HSE06-D3(BJ)": 2.34, "rev-vdW-DF2": 2.25, "RPBE": 2.13, "ωB97M-V": 2.74}], "agreement": {"margin": 0.03, "all methods but RPBE and CCSD(T) on a cluster": {"on_each_member's_sign": {"agree": 21, "disagree": 0}, "on_each_pair's_order": {"agree": 110, "disagree": 0, "too_close_to_tell": 100}}, "all methods": {"on_each_member's_sign": {"agree": 21, "disagree": 0}, "on_each_pair's_order": {"agree": 109, "disagree": 0, "too_close_to_tell": 101}}, "HSE06-D3(BJ) against r²SCAN+rVV10": {"on_each_member's_sign": {"agree": 21, "disagree": 0}, "on_each_pair's_order": {"agree": 110, "disagree": 0, "too_close_to_tell": 100}, "mean_difference": -0.00381, "mean_absolute_difference_as_percent_of_the_mean_size": 1.0, "mean_absolute_difference_in_changes_between_members_as_percent_of_their_mean_size": 14.4}, "rev-vdW-DF2 against r²SCAN+rVV10": {"on_each_member's_sign": {"agree": 21, "disagree": 0}, "on_each_pair's_order": {"agree": 116, "disagree": 0, "too_close_to_tell": 94}, "mean_difference": -0.112, "mean_absolute_difference_as_percent_of_the_mean_size": 5.0, "mean_absolute_difference_in_changes_between_members_as_percent_of_their_mean_size": 14.4}, "ωB97M-V against r²SCAN+rVV10": {"on_each_member's_sign": {"agree": 11, "disagree": 0}, "on_each_pair's_order": {"agree": 10, "disagree": 0, "too_close_to_tell": 45}, "mean_difference": 0.507, "mean_absolute_difference_as_percent_of_the_mean_size": 21.4, "mean_absolute_difference_in_changes_between_members_as_percent_of_their_mean_size": 53.6}, "RPBE against r²SCAN+rVV10": {"on_each_member's_sign": {"agree": 21, "disagree": 0}, "on_each_pair's_order": {"agree": 119, "disagree": 0, "too_close_to_tell": 91}, "mean_difference": -0.197, "mean_absolute_difference_as_percent_of_the_mean_size": 8.8, "mean_absolute_difference_in_changes_between_members_as_percent_of_their_mean_size": 10.9}}}, {"quantity": "the reaction energy, in eV", "methods_and_checks": [{"for": ["none", "with one As atom as the first atom's partner in its dimer", "with one As atom in the nearest like top site that isn't bonded to the site", "with one As atom just under the site", "with one C atom as the first atom's partner in its dimer", "with one C atom in the nearest like top site that isn't bonded to the site", "with one Ga atom as the first atom's partner in its dimer", "with one Ga atom in the nearest like top site that isn't bonded to the site", "with one Ga atom just under the site", "with one Ge atom in the nearest like top site that isn't bonded to the site", "with one Ge atom just under the site", "with one P atom as the first atom's partner in its dimer", "with one P atom in the nearest like top site that isn't bonded to the site", "with one P atom just under the site", "with one Sb atom as the first atom's partner in its dimer", "with one Sb atom in the nearest like top site that isn't bonded to the site", "with one Sb atom just under the site", "with one Sn atom as the first atom's partner in its dimer", "with one Sn atom in the nearest like top site that isn't bonded to the site", "with one Sn atom just under the site"], "about": "Plane-wave PAW DFT on slabs in the DFT code, with no zero-point terms. A learned potential proposed the structures, r²SCAN+rVV10 converged them, and any other method is a single point on those. This sort of step missed our check against measurements. Against 6 measured barriers to the desorption of H₂ from Si, Ge and diamond, and of HCl and HBr from Ge, with zero-point terms added and the lowest of our mechanisms for each, r²SCAN+rVV10 was off by 0.33 eV on average (15% of their mean size), and too high in 4. On the same structures the error was 0.34 eV (15%) in HSE06-D3(BJ), 0.43 eV (19%) in rev-vdW-DF2, 0.49 eV (21%) in RPBE. Of 8 differences over 0.3 eV between those cases, r²SCAN+rVV10 had the right sign in 8, and was off by 0.63 eV (39%) on average. Most of the references rest on desorption peaks with an assumed prefactor, and are uncertain by about 15%. The largest misses, on diamond, are each for one mechanism. RPBE has no dispersion term, so can put a state that dispersion binds, as it does a large adsorbed molecule, far too high. The methods' agreement is therefore also counted without it."}, {"for": ["with one C atom just under the site"], "about": "Plane-wave PAW DFT on slabs in the DFT code, with no zero-point terms. A learned potential proposed the structures, r²SCAN+rVV10 converged them, and any other method is a single point on those. This sort of step missed our check against measurements. Against 6 measured barriers to the desorption of H₂ from Si, Ge and diamond, and of HCl and HBr from Ge, with zero-point terms added and the lowest of our mechanisms for each, r²SCAN+rVV10 was off by 0.33 eV on average (15% of their mean size), and too high in 4. On the same structures the error was 0.34 eV (15%) in HSE06-D3(BJ), 0.43 eV (19%) in rev-vdW-DF2, 0.49 eV (21%) in RPBE. Of 8 differences over 0.3 eV between those cases, r²SCAN+rVV10 had the right sign in 8, and was off by 0.63 eV (39%) on average. Most of the references rest on desorption peaks with an assumed prefactor, and are uncertain by about 15%. The largest misses, on diamond, are each for one mechanism. RPBE has no dispersion term, so can put a state that dispersion binds, as it does a large adsorbed molecule, far too high. The methods' agreement is therefore also counted without it. A value “on a cluster” is a hybrid's on the slab, corrected to the named method on a cluster that is cut from it, and so isn't independent of that hybrid's."}], "members": [{"member": "none", "r²SCAN+rVV10": 2.31, "HSE06-D3(BJ)": 2.33, "rev-vdW-DF2": 2.24, "RPBE": 2.09, "ωB97M-V": 2.71}, {"member": "with one As atom as the first atom's partner in its dimer", "r²SCAN+rVV10": 2.33, "HSE06-D3(BJ)": 2.35, "rev-vdW-DF2": 2.25, "RPBE": 2.1}, {"member": "with one As atom in the nearest like top site that isn't bonded to the site", "r²SCAN+rVV10": 2.31, "HSE06-D3(BJ)": 2.33, "rev-vdW-DF2": 2.24, "RPBE": 2.09, "ωB97M-V": 2.71}, {"member": "with one As atom just under the site", "note": "The program warned of one of its states in HSE06-D3(BJ).", "r²SCAN+rVV10": 1.32, "HSE06-D3(BJ)": 1.24, "rev-vdW-DF2": 1.18, "RPBE": 1.01}, {"member": "with one C atom as the first atom's partner in its dimer", "r²SCAN+rVV10": 2.39, "HSE06-D3(BJ)": 2.43, "rev-vdW-DF2": 2.31, "RPBE": 2.15}, {"member": "with one C atom in the nearest like top site that isn't bonded to the site", "r²SCAN+rVV10": 2.28, "HSE06-D3(BJ)": 2.3, "rev-vdW-DF2": 2.22, "RPBE": 2.07, "ωB97M-V": 2.68}, {"member": "with one C atom just under the site", "r²SCAN+rVV10": 2.37, "HSE06-D3(BJ)": 2.42, "rev-vdW-DF2": 2.28, "RPBE": 2.12, "ωB97M-V": 2.79}, {"member": "with one Ga atom as the first atom's partner in its dimer", "r²SCAN+rVV10": 2.27, "HSE06-D3(BJ)": 2.3, "rev-vdW-DF2": 2.19, "RPBE": 2.05}, {"member": "with one Ga atom in the nearest like top site that isn't bonded to the site", "r²SCAN+rVV10": 2.3, "HSE06-D3(BJ)": 2.32, "rev-vdW-DF2": 2.22, "RPBE": 2.07}, {"member": "with one Ga atom just under the site", "note": "The program warned of one of its states in HSE06-D3(BJ).", "r²SCAN+rVV10": 1.52, "HSE06-D3(BJ)": 1.33, "rev-vdW-DF2": 1.46, "RPBE": 1.35}, {"member": "with one Ge atom in the nearest like top site that isn't bonded to the site", "r²SCAN+rVV10": 2.31, "HSE06-D3(BJ)": 2.33, "rev-vdW-DF2": 2.24, "RPBE": 2.09, "ωB97M-V": 2.71}, {"member": "with one Ge atom just under the site", "r²SCAN+rVV10": 2.32, "HSE06-D3(BJ)": 2.34, "rev-vdW-DF2": 2.25, "RPBE": 2.1, "ωB97M-V": 2.73}, {"member": "with one P atom as the first atom's partner in its dimer", "r²SCAN+rVV10": 2.33, "HSE06-D3(BJ)": 2.35, "rev-vdW-DF2": 2.25, "RPBE": 2.1}, {"member": "with one P atom in the nearest like top site that isn't bonded to the site", "r²SCAN+rVV10": 2.3, "HSE06-D3(BJ)": 2.32, "rev-vdW-DF2": 2.24, "RPBE": 2.09, "ωB97M-V": 2.7}, {"member": "with one P atom just under the site", "note": "The program warned of one of its states in HSE06-D3(BJ).", "r²SCAN+rVV10": 1.29, "HSE06-D3(BJ)": 1.27, "rev-vdW-DF2": 1.12, "RPBE": 0.93}, {"member": "with one Sb atom as the first atom's partner in its dimer", "r²SCAN+rVV10": 2.32, "HSE06-D3(BJ)": 2.34, "rev-vdW-DF2": 2.25, "RPBE": 2.1, "ωB97M-V": 2.73}, {"member": "with one Sb atom in the nearest like top site that isn't bonded to the site", "r²SCAN+rVV10": 2.31, "HSE06-D3(BJ)": 2.33, "rev-vdW-DF2": 2.24, "RPBE": 2.09, "ωB97M-V": 2.72}, {"member": "with one Sb atom just under the site", "note": "Its own record lists a doubt.", "r²SCAN+rVV10": 1.25, "HSE06-D3(BJ)": 1.13, "rev-vdW-DF2": 1.12, "RPBE": 0.96}, {"member": "with one Sn atom as the first atom's partner in its dimer", "r²SCAN+rVV10": 2.32, "HSE06-D3(BJ)": 2.34, "rev-vdW-DF2": 2.24, "RPBE": 2.09}, {"member": "with one Sn atom in the nearest like top site that isn't bonded to the site", "r²SCAN+rVV10": 2.31, "HSE06-D3(BJ)": 2.33, "rev-vdW-DF2": 2.24, "RPBE": 2.09, "ωB97M-V": 2.72}, {"member": "with one Sn atom just under the site", "r²SCAN+rVV10": 2.32, "HSE06-D3(BJ)": 2.34, "rev-vdW-DF2": 2.25, "RPBE": 2.1, "ωB97M-V": 2.73}], "agreement": {"margin": 0.03, "all methods but RPBE": {"on_each_member's_sign": {"agree": 21, "disagree": 0}, "on_each_pair's_order": {"agree": 103, "disagree": 0, "too_close_to_tell": 107}}, "all methods": {"on_each_member's_sign": {"agree": 21, "disagree": 0}, "on_each_pair's_order": {"agree": 96, "disagree": 0, "too_close_to_tell": 114}}, "HSE06-D3(BJ) against r²SCAN+rVV10": {"on_each_member's_sign": {"agree": 21, "disagree": 0}, "on_each_pair's_order": {"agree": 115, "disagree": 0, "too_close_to_tell": 95}, "mean_difference": -0.000476, "mean_absolute_difference_as_percent_of_the_mean_size": 1.8, "mean_absolute_difference_in_changes_between_members_as_percent_of_their_mean_size": 14.1}, "rev-vdW-DF2 against r²SCAN+rVV10": {"on_each_member's_sign": {"agree": 21, "disagree": 0}, "on_each_pair's_order": {"agree": 108, "disagree": 0, "too_close_to_tell": 102}, "mean_difference": -0.0833, "mean_absolute_difference_as_percent_of_the_mean_size": 3.9, "mean_absolute_difference_in_changes_between_members_as_percent_of_their_mean_size": 7.7}, "ωB97M-V against r²SCAN+rVV10": {"on_each_member's_sign": {"agree": 11, "disagree": 0}, "on_each_pair's_order": {"agree": 13, "disagree": 0, "too_close_to_tell": 42}, "mean_difference": 0.406, "mean_absolute_difference_as_percent_of_the_mean_size": 17.6, "mean_absolute_difference_in_changes_between_members_as_percent_of_their_mean_size": null}, "RPBE against r²SCAN+rVV10": {"on_each_member's_sign": {"agree": 21, "disagree": 0}, "on_each_pair's_order": {"agree": 101, "disagree": 0, "too_close_to_tell": 109}, "mean_difference": -0.235, "mean_absolute_difference_as_percent_of_the_mean_size": 11.0, "mean_absolute_difference_in_changes_between_members_as_percent_of_their_mean_size": 11.0}}}]}